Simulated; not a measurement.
{"property": "migration barrier of a dopant or an impurity", "host": "SiGe", "host_structure": "ordered zinc-blende", "guest": "C", "defect": "interstitial C", "charge": 0, "unpaired_electrons": 0, "choice_of_charge": "A rough first look in r²SCAN tried the charges +4, +2, 0 and −2, and set aside +4, for which it had no lowest form that held its carriers. This one was taken as the lowest of the rest over part of the gap. It needn't be the stable one at a given Fermi level.", "definition": "The highest point of the lowest path that was found on which the guest can travel without end in at least one direction, counted from the defect's lowest form (a form is a relaxed local minimum), at a fixed charge and spin. As for diffusion in equilibrium, the path needn't pass through that form, though a guest that starts there has to get out of it first. The guest may take a host atom's site while that atom stays beside it (within 3.3 Å for the lowest form, unless the path has a lower one, and about 4.7 Å on the way, or 0.3 Å more in the larger cell). It leaves out the energy to form the defect, and any trapping at others.", "method": "Plane-wave PAW DFT in our DFT code, on the host's r²SCAN lattice, with the supercell fixed and all atoms free. Forms were relaxed from many starts and joined by climbing-image elastic bands, in r²SCAN at 420 eV, in 64 sites with 2×2×2 k-points. The search then went on from its low forms and hops in 216 sites with one mean-value k-point. In all it took 167 relaxations and 126 bands in r²SCAN. r²SCAN's barrier is from single points on the deciding structures, at 520 eV with 2×2×2 k-points. HSE06's adds to each of those the change from r²SCAN to HSE06 in the 64-site cell, where both relaxed the forms and the bands. HSE06 had no search of its own. The barrier has no spin polarisation. Single points at 420 eV, with the searches' k-points, then tested the lowest form and the highest saddle against r²SCAN's triplet and, if that lay under 2.5 eV above, against a start with opposite spins. Warnings about magnetism can come from those. There is no zero-point, thermal, spin–orbit or added dispersion term.", "known_errors": "Against measured barriers of interstitials, r²SCAN missed 13 in covalent semiconductors, mostly silicon, by 0.11 eV on average (at worst 0.75 too low); 5 of H, Li and He in TiO₂, SnO₂ and In₂O₃ by 0.42 eV on average (at worst 1.15 too low); and 10 loosely measured ones, most in nitrides, by 0.43 eV on average (at worst 1.15 too low). HSE06 did about as well. None was of a halogen or in HfO₂, ZrO₂ or Al₂O₃, and a measured barrier can include trapping or be along a harder direction. The search can miss a lower form or path. A second one, with other random starts and twice the effort, moved 3 of 97 barriers by over 0.1 eV. VASP, on the same structures, came within 0.02 eV of 18 r²SCAN barriers of closed-shell defects in hosts with a gap, on average, and 0.11 at worst.", "migration_barrier_eV": {"r2SCAN": 0.87, "HSE06": 0.89}, "r2SCAN_barrier_is_for_travel": "in all three dimensions", "directions": {"about": "These are r²SCAN's as relaxed, and those by extent count from form A. Directions and planes are in the conventional cell, and stand for their equivalents, which together may span more dimensions than one path does. All but the lowest had a lighter search, and so are upper bounds.", "r2SCAN_barriers_by_extent_of_travel_eV": {"in all three dimensions": 0.89}}, "path": {"about": "Structures and energies here are r²SCAN's as relaxed, before the final single points, and energies count from form A. A letter stands for all of a form's copies by symmetry, and a hop may be taken either way. Up to five of the lowest forms are listed, with those on the path. Other atoms than those named may lie well off their sites.", "forms": {"A": {"r2SCAN_energy_eV": 0.0, "is": "C between the sites. Nearest to the guest are 2 Si at 1.79 Å and 1 Ge at 1.84 Å."}, "B": {"r2SCAN_energy_eV": 0.63, "is": "C 0.6 Å from a site of Ge, with a displaced Ge atom 2.0 Å from it. Nearest to the guest are 3 Si at 1.92 to 2.02 Å and 1 Ge at 2.00 Å."}, "C": {"r2SCAN_energy_eV": 0.64, "is": "C between the sites. Nearest to the guest are 1 Si at 1.72 Å and 2 Ge at 1.93 to 1.94 Å."}, "D": {"r2SCAN_energy_eV": 0.77, "is": "C 0.7 Å from a site of Ge, with a displaced Ge atom 2.0 Å from it. Nearest to the guest are 3 Si at 1.92 to 1.97 Å and 1 Ge at 2.00 Å."}, "E": {"r2SCAN_energy_eV": 1.01, "is": "C 0.6 Å from a site of Si, with a displaced Si atom 1.8 Å from it. Nearest to the guest are 1 Si at 1.83 Å and 3 Ge at 2.02 to 2.13 Å."}}, "hops": [{"hop": 1, "between": ["C", "A"], "largest_moves": "C by 1.3 Å", "r2SCAN_energies_along_it_eV": [0.62, 0.89, 0.65, 0.15, 0.01], "is_the_highest": true}, {"hop": 2, "between": ["C", "C"], "largest_moves": "C by 0.6 Å", "r2SCAN_energies_along_it_eV": [0.62, 0.61, 0.61, 0.6, 0.61]}], "a_sequence_of_hops_that_repeats": [1, 2, 1], "at_the_highest_saddle": "Nearest to the guest are 1 Si at 1.79 Å and 2 Ge at 2.01 to 2.09 Å."}, "other_spins_with_energies_over_this_lowest_form": [{"unpaired_electrons": 2, "lowest_form_eV": {"r2SCAN": 0.15, "HSE06": 0.21}, "top_of_its_path_eV": {"r2SCAN": 1.05, "HSE06": 1.13}}], "r2SCAN_as_relaxed_by_sites_in_the_supercell_eV": {"64": 0.79, "216": 0.89, "64, for the larger cell's form and saddle": 0.79}, "structures": {"about": "The cells are the host's r²SCAN ones. The atoms are those within 4.5 Å of the guest, in Å from it, as r²SCAN relaxed them. The saddle needn't lie beside the lowest form.", "space_group": "F-43m (216)", "conventional_cell_ang": [[5.545, 0.0, 0.0], [0.0, 5.545, 0.0], [0.0, 0.0, 5.545]], "supercell_ang": [[0.0, 0.0, 16.635], [16.635, 0.0, 0.0], [0.0, 16.635, 0.0]], "lowest_form": ["C 0.00 0.00 0.00", "Si -0.51 -1.21 -1.22", "Si -0.51 1.22 1.21", "Ge 1.84 0.02 -0.01", "Ge -1.75 -0.01 2.82", "Ge -1.75 -2.82 0.01", "Ge -1.74 0.02 -2.83", "Ge -1.74 2.83 -0.02", "Si 2.76 -1.50 1.50", "Si 2.77 1.52 -1.52", "Si -3.09 -1.40 1.40", "Si -3.09 1.42 -1.42", "Ge 1.07 -2.60 -2.61", "Ge 1.07 2.61 2.60", "Ge 1.11 -2.74 2.74", "Ge 1.11 2.76 -2.76", "Si -0.28 -4.14 1.36", "Si -0.28 -1.36 4.14", "Si -0.28 1.38 -4.15", "Si -0.28 4.15 -1.38", "Ge -4.43 0.01 -0.01"], "highest_saddle": ["C 0.00 0.00 0.00", "Si 0.10 0.46 1.73", "Ge 1.88 -0.68 -0.19", "Ge -0.99 1.83 -0.21", "Si 0.16 -1.91 -1.24", "Si -2.58 0.60 -1.47", "Ge -1.16 -0.75 -2.83", "Ge -1.27 -0.88 3.04", "Si -2.52 -2.16 1.44", "Si 3.22 0.72 -1.50", "Ge -1.10 -3.49 0.05", "Si 0.34 3.41 -1.42", "Ge 1.67 1.97 2.80", "Ge 1.70 2.03 -2.82", "Si 3.04 -2.08 1.42", "Ge -3.88 -0.76 0.02", "Si 0.28 0.63 -4.17", "Si -2.38 3.26 1.37"]}, "warnings_in_any_run_including_those_set_aside": {"cutoff_below_recommended": "The cutoff of 420 eV is below the recommended 500 eV.", "neb_end_point": "The last end point is roughly 0.004 eV above its minimum, with a residual force of 0.0468 eV/Å, so the barrier from this end point is underestimated.", "barrier_in_doubt": "The path is highest at an end point, so it has no barrier, to the accuracy of force_tolerance.", "lost_moment": "An atom or the cell lost its initial magnetic moment.", "changed_spin": "The magnetic moment of an atom or the cell changed by 0.1 Bohr magnetons between two SCF runs.", "neb_electronic_states": "The barrier may be based on energies from two different electronic states."}, "run_times": ["a first look at one charge, with several r²SCAN relaxations side by side, in our DFT code (65 atoms): 695 s on 16 vCPUs (AMD EPYC).", "a stretch of the search, which is many r²SCAN relaxations and elastic bands, in our DFT code, 11 runs (65 to 217 atoms): 2,535 to 7,688 s each on 16 vCPUs (AMD EPYC).", "r²SCAN single point, in our DFT code, 6 runs (65 atoms): 22 to 56 s each on 16 vCPUs (AMD EPYC).", "r²SCAN single point, at the higher cutoff and on the finer mesh, in our DFT code, 5 runs (217 atoms): 314 to 870 s each on 16 vCPUs (AMD EPYC).", "relaxations in r²SCAN and then in HSE06, in our DFT code, 2 runs (65 atoms): 191 to 396 s each on 16 vCPUs (AMD EPYC).", "elastic bands in r²SCAN and then in HSE06, with their ends' relaxations, in our DFT code (65 atoms): 874 s on 16 vCPUs (AMD EPYC).", "HSE06 single point, in our DFT code, 2 runs (65 atoms): 181 to 370 s each on 16 vCPUs (AMD EPYC).", "r²SCAN single points that test a closed shell against spin-polarised states, in our DFT code (217 atoms): 862 s on 16 vCPUs (AMD EPYC).", "r²SCAN and HSE06 single points that test a closed shell against spin-polarised states, in our DFT code, 2 runs (65 atoms): 905 to 985 s each on 16 vCPUs (AMD EPYC).", "a stretch of the search, which is many r²SCAN relaxations and elastic bands, in our DFT code (217 atoms): 5,639 s on 32 vCPUs (AMD EPYC).", "elastic bands in r²SCAN and then in HSE06, with their ends' relaxations, in our DFT code, 2 runs (65 atoms): 819 to 923 s each on 32 vCPUs (AMD EPYC)."]}